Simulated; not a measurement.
{"material": "amorphous Sb₁₇As₁₃Te₇₀", "nominal_atomic_percent": {"As": 13.0, "Sb": 17.0, "Te": 70.0}, "how_its_cells_were_made": "A learned potential (a NEP) cooled 6 melts of about 100 atoms (starting temperature 1200 K) at 0.7 to 2.1 K/ps, under 0.3 GPa, and another, PET-MAD, annealed them. VASP, in r²SCAN+rVV10 without spin, then relaxed each glass's atoms and volume at 0 K. The melts were cooled under a load, which was chosen to bring six trial glasses near their measured densities. So fast a quench leaves more disorder than a real glass has, and the composition may really crystallise or unmix.", "remarks": ["Some of these results are doubtful; see the notes after them."], "cell": "Number 4 of 5. One cell's values scatter about the glass's.", "atoms_in_the_cell": {"As": 13, "Sb": 17, "Te": 70}, "structure": {"method": "A learned potential's quench, last relaxed in r²SCAN+rVV10 by our DFT code.", "cubic_cell_side_angstrom": 15.156, "positions_angstrom": {"As": [[13.52, 12.71, 10.84], [5.75, 11.23, 8.31], [4.58, 5.03, 13.05], [4.47, 12.96, 10.77], [5.79, 14.48, 1.19], [5.7, 10.07, 13.44], [4.13, 11.92, 6.43], [14.19, 12.64, 2.95], [8.84, 11.33, 4.96], [11.25, 12.54, 11.92], [9.72, 2.97, 7.55], [4.12, 14.75, 14.46], [3.95, 7.73, 4.96]], "Sb": [[11.97, 6.5, 2.9], [1.12, 1.75, 3.57], [12.51, 2.24, 4.4], [5.31, 6.38, 9.39], [8.67, 5.44, 0.53], [5.28, 1.79, 4.32], [6.88, 15.15, 6.59], [9.8, 14.85, 15.0], [5.74, 5.86, 4.11], [0.74, 9.43, 3.85], [1.25, 10.53, 9.61], [9.35, 8.73, 7.49], [2.09, 6.74, 11.74], [8.69, 14.95, 10.65], [3.35, 3.86, 6.9], [2.56, 1.9, 12.18], [6.3, 6.85, 12.13]], "Te": [[0.5, 3.99, 13.31], [8.55, 1.44, 3.47], [2.31, 13.25, 9.3], [0.28, 6.92, 0.17], [13.51, 10.82, 8.99], [11.14, 10.45, 13.6], [11.74, 8.85, 4.5], [12.44, 12.02, 6.54], [2.27, 10.12, 6.76], [14.18, 3.37, 11.03], [9.33, 9.87, 2.77], [6.67, 7.42, 0.72], [13.9, 2.72, 0.07], [12.03, 4.76, 5.81], [15.08, 7.51, 10.08], [8.48, 4.93, 12.4], [10.44, 0.94, 6.04], [14.05, 8.8, 1.62], [6.74, 1.8, 1.26], [11.62, 5.97, 9.39], [7.21, 11.2, 0.11], [7.37, 10.48, 11.36], [7.63, 1.87, 8.88], [10.82, 7.22, 0.36], [10.72, 2.58, 2.07], [6.42, 3.1, 12.91], [1.72, 14.75, 0.48], [0.7, 15.06, 12.75], [3.22, 3.67, 3.59], [11.27, 15.0, 9.51], [6.14, 4.36, 6.47], [8.9, 6.45, 9.16], [4.17, 0.65, 6.79], [0.37, 1.09, 10.06], [14.63, 3.91, 2.45], [3.91, 8.6, 10.57], [9.89, 10.8, 9.26], [8.04, 7.48, 4.64], [7.93, 12.8, 7.96], [9.36, 5.26, 3.51], [4.08, 14.64, 3.22], [6.89, 12.94, 4.06], [3.48, 2.13, 14.97], [9.34, 8.74, 12.31], [11.82, 6.14, 12.16], [14.79, 5.27, 6.05], [11.39, 2.65, 9.58], [13.45, 8.65, 12.09], [12.29, 13.92, 13.88], [3.47, 4.25, 9.79], [0.29, 2.23, 6.19], [14.07, 14.26, 6.36], [4.99, 0.31, 11.21], [9.43, 1.53, 12.82], [1.97, 8.6, 13.9], [2.85, 11.35, 2.41], [4.63, 5.6, 0.47], [10.71, 13.11, 4.22], [7.73, 13.45, 13.73], [2.7, 6.64, 7.0], [13.0, 14.87, 2.26], [10.87, 12.02, 1.6], [5.15, 10.71, 4.29], [2.28, 7.24, 2.99], [0.94, 13.36, 4.65], [0.48, 12.12, 0.78], [14.15, 8.12, 6.0], [6.49, 8.92, 7.33], [15.08, 11.17, 12.33], [3.71, 11.82, 13.08]]}}, "density": {"method": "The volume that VASP's r²SCAN+rVV10 gave after the learned potential's quench.", "known_error": "It was about 4% under the measured density in 32 chalcogenide glasses and films.", "g_per_cm3": 5.71}, "thermal_conductivity": {"method": "Calculated by the harmonic theory of Allen and Feldman, in r²SCAN+rVV10 without spin, by our plane-wave PAW DFT code. That relaxed the cell's atoms again at its volume, to 0.003 eV/Å, and found its force constants by perturbation theory, at 300 eV and Γ. They were interpolated to 4×4×4 wavevectors, with the long-ranged forces of the Born charges. A mode's diffusivity sums its couplings to the others by the heat flux, and we gave that sum's delta function a Gaussian's standard deviation of 0.26 meV, which is four spacings of the lower half of the modes. The modes have Bose–Einstein statistics, and the structure is frozen at every temperature. Anharmonicity, the long free paths of sound waves, any electrons' heat and a film's interfaces are left out.", "known_error": "It usually reads low, and it failed its check on changes. For about 35 chalcogenide glasses and films at room temperature, it gave a median of about 0.75 of the measured value, and 0.6 to 1.15 for eight in ten. Most bulk selenides read about 0.7, as did Ge₂Sb₂Te₅, the best-measured film, while one laboratory's films and two Te-rich glasses mostly read high. It followed the changes among bulk Ge–Ga–Se glasses, but among like tellurides it did worse than assuming none. Other temperatures are unchecked, and many such glasses soften or crystallise below 600 K.", "at_300_k_w_per_m_k": 0.137, "along_x_y_and_z_at_300_k_w_per_m_k": [0.145, 0.133, 0.132], "by_temperature_w_per_m_k": {"100 K": 0.129, "150 K": 0.134, "200 K": 0.136, "250 K": 0.136, "300 K": 0.137, "400 K": 0.137, "500 K": 0.138, "600 K": 0.138}}, "dielectric_response": {"method": "Perturbation theory in r²SCAN+rVV10 by our DFT code, on one shifted k-point, with the ions' part from the harmonic modes at Γ. One soft mode can dominate that part in a cell.", "known_error": "These weren't checked against measurements, and defect levels in a quenched cell's gap can inflate them. In 99 chalcogenide cells the electronic constant was a median 6% above that of a method in VASP, and the static one 9%. In this cell, the program warned that the k-points may be too few for this response.", "electronic_dielectric_constant": 20.6, "static_dielectric_constant": 44.7, "mean_born_charges_e": {"As": 0.88, "Sb": 3.2, "Te": -0.94}}, "notes_on_the_results": {"remarks": ["1 of the 6 melts showed Bragg peaks at first, and ended amorphous only when cooled again, faster.", "1 of the 6 melts ended with crystallites or stacked layers, and is left out."]}, "run_times": ["r²SCAN+rVV10 relaxation, perturbation theory with a field and Allen–Feldman sums in our DFT code (100 atoms): 3,368 s on 16 vCPUs (AMD EPYC)."]}